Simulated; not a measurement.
{"formula": "Au5Sb", "space_group": "C2/m", "property": "Mössbauer parameters", "of": {"nucleus": "197Au"}, "method": {"name": "r²SCAN", "program": "dft", "known_error": "Those of linear gold(I) were 11 to 38% too small, and those of square-planar gold(III) up to 1.9 mm/s off, most of all where the measured one is near zero."}, "notes": ["Spin–orbit coupling is left out, which can move the gradients at and beside Au and Sb. In our tests it moved some heavy elements' by next to nothing, and Bi's in Bi₂Se₃ by over half.", "Where the asymmetry is near 1, the signs and Vzz's axis say little."], "caution": "Some of these results are doubtful; see the notes after them.", "structure": {"cell": {"a": 9.436, "b": 4.033, "c": 6.256, "beta": 108.52}, "sites": [["Au", "2a", 0, 0, 0], ["Au", "4i", 0.3329, 0, 0.1554], ["Au", "4i", 0.3294, 0, 0.674], ["Sb", "2c", 0, 0, 0.5]], "relaxed_in": "r²SCAN", "starting_structure": "a calculated one from the Alexandria database"}, "values": {"sites": {"Au1": {"isomer_shift_mm_per_s": null, "quadrupole_splitting_mm_per_s": 0.98, "Vzz_1e21_V_per_m2": 9.11, "asymmetry": 0.32, "Vzz_axis": "along c (towards a neighbouring Sb)"}, "Au2": {"isomer_shift_mm_per_s": null, "quadrupole_splitting_mm_per_s": -0.56, "Vzz_1e21_V_per_m2": -4.97, "asymmetry": 0.64, "Vzz_axis": "at 74° to its shortest bond (to Au)"}, "Au3": {"isomer_shift_mm_per_s": null, "quadrupole_splitting_mm_per_s": -0.24, "Vzz_1e21_V_per_m2": -2.06, "asymmetry": 0.84, "Vzz_axis": "at 86° to its shortest bond (to Au)"}}}, "ground_state": {"method": "r²SCAN", "program": "dft", "energy_above_hull_meV_per_atom": 91, "magnetic_order": "none"}, "notes_on_the_results": {"notes": ["The parameters are for atoms at rest. Velocities are for the γ ray of 77.3 keV. The splitting has the sign of eQVzz, for the ground level's tabulated quadrupole moment Q of +547 mb (Stone, IAEA, INDC(NDS)-0833, 2021). A site's number counts its element's sites in the structure's order.", "At Au1 the isomer shift comes out as −0.52 mm/s.", "At Au2 the isomer shift comes out as −0.55 mm/s.", "At Au3 the isomer shift comes out as −0.22 mm/s.", "At Au3, a coarser mesh of k-points changes the quadrupole splitting by 0.01 mm/s.", "By Löwdin's projections in the DFT code, Au1's d orbitals hold 9.77 electrons, and dxy + dx²−y² − (dxz + dyz)/2 − dz² is +0.02, with z along the axis of Vzz; Au2's d orbitals hold 9.76 electrons, and dxy + dx²−y² − (dxz + dyz)/2 − dz² is −0.02, with z along the axis of Vzz; Au3's d orbitals hold 9.75 electrons, and dxy + dx²−y² − (dxz + dyz)/2 − dz² is −0.02, with z along the axis of Vzz. These counts move charge from anions to cations, so they compare only between sites with like neighbours, and to about 0.03 electron. A positive imbalance makes Vzz more positive, but uneven p orbitals, which aren't counted, often outweigh it.", "The isomer shift is against a source in Pt, from the density at the nucleus by a straight line that is fitted to the measured shifts of 12 sites. It misses those by nearly a fifth of their range, so the shift isn't given as a value.", "The remaining notes are on the crystal's structure and ground state.", "Another structure of this formula, one from Alexandria in space group P-62m, lies 8 meV per atom below the crystal."]}, "run_times": {"this_property": ["r²SCAN single point with electric field gradients (6 atoms, 3,840 k-points): 81 s on 16 vCPUs (Intel Xeon).", "r²SCAN single point with electric field gradients on a coarser k-mesh as a check (6 atoms, 1,920 k-points): 74 s on 4 vCPUs (Intel Xeon).", "r²SCAN single point (6 atoms, 864 k-points): 77 s on 4 vCPUs (Intel Xeon).", "Together these used 32 vCPU-minutes."]}}